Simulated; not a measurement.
{"material": "amorphous SiO₂/largely crystalline HfO₂ with an oxide layer of 75% Ce and 25% Sr", "family": "dipole layers between amorphous silica and largely crystalline hafnia", "design": {"dopant": "Sr", "codopant": "Ce", "share": 75}, "added_cations_1e14_per_cm2": {"Ce": 5.44, "Sr": 1.81}, "method": "Learned potentials made this structure. NEP89 quenched the two films, and PET-MAD relaxed them, and then, with every mass set to 25 u, melted the middle of the stack at 5000 K, held it at 3200 K for 4.5 ps, cooled it to 1400 K in 9 ps and then to 100 K, and relaxed it. r²SCAN at 500 eV (PAW, Γ point, dipole correction) then relaxed it for up to 12 steps, towards 0.12 eV/Å. Atoms tagged 0 stayed where the potentials put them, and those tagged 2 moved as one body. The undoped stacks' and crystalline oxides' values were calculated beforehand in the DFT code, with the same PAW files. A threshold shift is the vacuum step of a blank, which is the same stack with a layer of HfO₂, less this stack's.", "check_against_measurements": "This method missed its check: for six elements, differences between mean shifts were 0.32 V off, where 0.25 was allowed and predicting no change gives 0.44. That supports a large change's direction, and not its size. The other quantities are unchecked. No measured shift was compared for Ce. Measured with Sr alone, in other stacks: the most negative of five caps of unknown dose (Kirsch et al., Applied Physics Letters, 2008), whose shifts were 0.25 to 0.6 V in size (Sivasubramani et al., VLSI Symposium 2007).", "limits": "There is no silicon channel, gate metal or fixed charge, and the layer was put at the interface by hand. The potentials have no explicit long-range electrostatics. PET-MAD's energies favour large dipoles more than r²SCAN's do, so it probably exaggerates differences between layers. The slab's free faces can set its gap. The melt's height is fixed by an assumed volume for each oxide, which the added thickness mostly repeats.", "note": "This is one small glass. Its step scatters from glass to glass by 0.6 to 1.2 V, depending on the layer, so only the mean of many is a prediction. A state's shares are as the DFT code divides it among the atoms, and another division would give other shares.", "zero_of_the_shifts": "The blank only adds HfO₂ to HfO₂, which should shift nothing, yet its vacuum step lies 0.26 ± 0.05 V from that of the stack with no layer, for an unknown cause. So the zero of these shifts is unsure by about that much, and those from the blank were mostly more negative than the measured ones.", "threshold_shift_of_all_cells_V": {"mean": -0.599, "standard_error": 0.063, "cells": 122, "mean_from_the_stack_with_no_layer": -0.347}, "r2SCAN": {"vacuum_step_hafnia_less_silica_eV": -0.543, "slab_gap_eV": 0.745, "highest_filled_state_shares": {"O": 0.93, "Si": 0.03, "Hf": 0.01, "Ce": 0.01, "Sr": 0.02}, "lowest_empty_state_shares": {"O": 0.04, "Si": 0.0, "Hf": 0.0, "Ce": 0.96, "Sr": 0.0}, "threshold_shift_V": -1.385, "largest_force_left_eV_per_angstrom": 0.111, "dopants": {"Ce": {"effective_coordination_number": 5.43, "oxygen_bond_angstrom": 2.276, "share_of_its_oxygens_on_Si": 0.66, "share_of_its_oxygens_on_Hf": 0.34}, "Sr": {"effective_coordination_number": 4.85, "oxygen_bond_angstrom": 2.485, "share_of_its_oxygens_on_Si": 0.82, "share_of_its_oxygens_on_Hf": 0.27}}, "Si_O_Si_bridges": 38, "oxygens_on_one_Si": 21, "O_O_bonds": 0}, "structure_from_the_learned_potentials": {"cell_angstrom": [10.5, 10.5, 29.0], "elements": "O O O O Si O O Si Si Si O O Si O O O O Si Si O O O O O Si Si O Si O O O O O Si Si Si O Si Si Si Si O O O O O O Si O O O O O O O O O O Si Si Si O O Si O O Si O O O Si O O O O O Hf O O Hf O O O O Hf O O O O O O O Hf O Hf O Hf O O Hf O O Hf Hf Hf Hf O Hf Hf O O Hf O O Hf O O O O O O Hf Hf O Hf O O O O O Hf Hf Hf O O Hf O Hf O O Hf O O O Ce Ce O O O Ce O O Sr O Ce O O Ce O O O O Ce Sr O O", "tags": "1011010000011000100100010110010101111111100011011001010111101110100100012111122221221221111122111222111211122112121221212111211212122222122112221111111111111111111111", "positions_angstrom": [[3.96, 5.858, 12.442], [8.428, 9.501, 7.231], [1.298, 2.53, 9.388], [1.428, 10.259, 15.629], [6.46, 1.243, 5.754], [5.752, 4.485, 19.803], [7.334, 5.438, 5.471], [0.918, 10.482, 6.268], [5.293, 10.36, 7.999], [8.407, 6.592, 5.93], [3.147, 2.494, 5.837], [8.561, 4.213, 12.35], [5.424, 5.819, 13.195], [2.041, 4.934, 5.808], [6.105, 4.55, 7.721], [6.341, 0.931, 7.347], [5.309, 0.087, 9.595], [0.314, 2.493, 8.081], [7.405, 8.448, 7.926], [3.737, 9.817, 12.741], [0.814, 1.424, 6.991], [8.409, 8.034, 5.099], [5.873, 8.886, 7.538], [2.248, 5.895, 10.367], [0.693, 5.272, 6.675], [6.036, 1.542, 10.372], [6.966, 2.786, 11.232], [3.574, 0.929, 5.883], [9.287, 2.164, 8.474], [5.285, 2.656, 9.387], [3.861, 0.274, 7.358], [5.278, 1.086, 11.772], [2.281, 0.068, 5.37], [0.638, 9.374, 9.107], [9.968, 6.843, 15.384], [0.122, 0.705, 15.171], [0.536, 4.547, 19.535], [0.91, 6.263, 9.518], [8.276, 9.842, 10.36], [5.661, 5.405, 16.21], [3.815, 0.938, 12.502], [7.872, 6.982, 7.422], [10.147, 10.115, 5.32], [5.003, 0.852, 5.084], [7.57, 0.801, 10.169], [0.679, 7.88, 9.739], [0.218, 3.897, 7.34], [7.211, 3.38, 12.773], [10.498, 1.653, 11.339], [9.927, 5.966, 5.904], [1.153, 6.205, 7.903], [4.242, 7.696, 10.578], [7.592, 0.254, 5.094], [5.764, 7.716, 19.83], [3.555, 4.084, 7.848], [6.645, 0.179, 15.729], [4.73, 5.178, 9.961], [9.45, 8.056, 16.42], [1.409, 1.367, 10.586], [6.264, 4.364, 6.089], [3.771, 6.172, 10.833], [1.632, 10.424, 9.857], [9.698, 9.919, 9.622], [4.898, 4.13, 8.762], [6.046, 9.067, 13.859], [6.743, 2.852, 5.64], [3.355, 4.049, 6.222], [10.173, 5.378, 10.084], [0.94, 9.397, 7.472], [4.732, 4.597, 5.534], [8.635, 9.6, 5.622], [7.498, 8.593, 9.542], [4.408, 9.604, 22.1], [0.56, 2.176, 14.856], [8.284, 0.938, 20.201], [8.238, 4.273, 20.191], [1.532, 8.508, 16.601], [7.177, 0.858, 23.86], [1.879, 9.602, 21.894], [0.637, 2.604, 23.482], [7.177, 7.86, 23.872], [8.241, 7.861, 20.293], [7.176, 4.353, 23.866], [4.734, 4.358, 23.908], [4.266, 0.822, 18.593], [4.733, 7.852, 23.911], [4.412, 2.606, 22.095], [0.429, 7.924, 20.19], [5.422, 9.623, 18.22], [0.219, 2.505, 18.043], [2.973, 4.303, 20.266], [8.243, 9.6, 18.387], [5.882, 2.605, 23.489], [9.655, 9.604, 22.103], [4.192, 4.265, 18.559], [1.026, 7.245, 15.154], [6.942, 2.586, 19.776], [4.735, 0.857, 23.911], [7.128, 6.113, 21.911], [5.88, 9.604, 23.492], [3.22, 6.063, 18.401], [2.993, 0.857, 20.234], [9.52, 0.812, 18.408], [0.632, 6.105, 23.485], [1.514, 2.69, 19.728], [1.579, 9.652, 19.85], [6.987, 4.436, 16.214], [3.294, 7.854, 22.38], [5.876, 6.105, 23.492], [0.812, 6.969, 17.958], [5.504, 2.527, 18.244], [8.541, 7.856, 22.393], [9.858, 5.334, 15.984], [7.126, 9.606, 21.907], [7.034, 6.086, 19.782], [4.411, 6.106, 22.092], [9.989, 4.358, 23.913], [7.351, 2.338, 13.991], [1.93, 7.858, 23.858], [2.872, 9.576, 18.299], [9.657, 6.108, 22.099], [1.674, 6.25, 19.738], [6.822, 9.575, 19.787], [0.458, 0.891, 19.954], [3.297, 4.356, 22.377], [2.669, 1.598, 11.563], [3.922, 1.522, 13.987], [1.884, 2.607, 21.894], [8.081, 2.397, 18.028], [1.93, 4.351, 23.851], [4.276, 7.883, 18.403], [3.299, 0.855, 22.377], [8.545, 4.357, 22.392], [9.99, 0.856, 23.911], [9.659, 2.608, 22.099], [0.635, 9.602, 23.484], [3.055, 7.901, 20.202], [8.547, 0.856, 22.389], [1.93, 0.852, 23.848], [0.318, 9.599, 18.153], [9.539, 7.966, 18.603], [1.881, 6.111, 21.898], [9.988, 7.853, 23.916], [7.132, 2.61, 21.905], [8.214, 9.393, 14.721], [4.446, 9.943, 15.157], [6.367, 6.81, 12.327], [9.018, 7.226, 14.115], [4.251, 1.022, 16.516], [6.6, 2.255, 16.064], [4.432, 4.328, 16.449], [5.747, 0.837, 20.056], [2.615, 2.797, 15.617], [8.037, 9.27, 11.847], [5.566, 8.873, 11.75], [8.452, 6.213, 18.344], [5.406, 6.19, 14.792], [9.503, 4.336, 17.82], [3.554, 8.231, 16.343], [2.925, 2.641, 18.275], [5.935, 4.296, 13.132], [9.409, 0.601, 16.31], [9.205, 3.085, 10.48], [8.789, 6.689, 11.827], [5.668, 6.352, 17.557], [9.849, 10.333, 13.981]]}, "structure_after_r2SCAN": {"cell_angstrom": [10.5, 10.5, 29.0], "elements": "O O O O Si O O Si Si Si O O Si O O O O Si Si O O O O O Si Si O Si O O O O O Si Si Si O Si Si Si Si O O O O O O Si O O O O O O O O O O Si Si Si O O Si O O Si O O O Si O O O O O Hf O O Hf O O O O Hf O O O O O O O Hf O Hf O Hf O O Hf O O Hf Hf Hf Hf O Hf Hf O O Hf O O Hf O O O O O O Hf Hf O Hf O O O O O Hf Hf Hf O O Hf O Hf O O Hf O O O Ce Ce O O O Ce O O Sr O Ce O O Ce O O O O Ce Sr O O", "tags": "1011010000011000100100010110010101111111100011011001010111101110100100012111122221221221111122111222111211122112121221212111211212122222122112221111111111111111111111", "positions_angstrom": [[3.914, 5.963, 12.361], [8.428, 9.501, 7.231], [1.303, 2.568, 9.362], [1.286, 10.61, 15.317], [6.46, 1.243, 5.754], [5.388, 4.801, 19.523], [7.334, 5.438, 5.471], [0.918, 10.482, 6.268], [5.293, 10.36, 7.999], [8.407, 6.592, 5.93], [3.147, 2.494, 5.837], [8.524, 4.37, 12.21], [5.398, 5.988, 13.056], [2.041, 4.934, 5.808], [6.105, 4.55, 7.721], [6.341, 0.931, 7.347], [5.323, 0.09, 9.592], [0.314, 2.493, 8.081], [7.405, 8.448, 7.926], [3.636, 10.044, 12.707], [0.814, 1.424, 6.991], [8.409, 8.034, 5.099], [5.873, 8.886, 7.538], [2.206, 5.875, 10.339], [0.693, 5.272, 6.675], [6.059, 1.604, 10.328], [6.953, 2.894, 11.144], [3.574, 0.929, 5.883], [9.287, 2.164, 8.474], [5.247, 2.657, 9.357], [3.861, 0.274, 7.358], [5.315, 1.142, 11.721], [2.281, 0.068, 5.37], [0.63, 9.399, 9.108], [9.749, 7.161, 15.035], [-0.026, 0.995, 14.782], [0.169, 4.874, 19.119], [0.887, 6.281, 9.498], [8.243, 9.948, 10.307], [5.516, 5.669, 16.022], [3.833, 1.145, 12.431], [7.872, 6.982, 7.422], [10.147, 10.115, 5.32], [5.003, 0.852, 5.084], [7.572, 0.906, 10.052], [0.635, 7.896, 9.73], [0.218, 3.897, 7.34], [7.189, 3.531, 12.665], [10.51, 1.696, 11.3], [9.927, 5.966, 5.904], [1.153, 6.205, 7.903], [4.114, 7.767, 10.456], [7.592, 0.254, 5.094], [5.418, 8.05, 19.53], [3.555, 4.084, 7.848], [6.409, 0.456, 15.466], [4.73, 5.217, 9.934], [9.186, 8.36, 16.058], [1.418, 1.415, 10.55], [6.264, 4.364, 6.089], [3.727, 6.226, 10.748], [1.632, 10.451, 9.855], [9.694, 9.963, 9.63], [4.898, 4.13, 8.762], [5.899, 9.16, 13.716], [6.743, 2.852, 5.64], [3.355, 4.049, 6.222], [10.133, 5.393, 10.018], [0.94, 9.397, 7.472], [4.732, 4.597, 5.534], [8.635, 9.6, 5.622], [7.529, 8.618, 9.537], [4.027, 9.924, 21.727], [0.393, 2.455, 14.4], [7.928, 1.233, 19.822], [7.881, 4.57, 19.76], [1.272, 8.84, 16.285], [6.796, 1.178, 23.487], [1.498, 9.922, 21.521], [0.256, 2.924, 23.109], [6.795, 8.18, 23.499], [7.887, 8.182, 19.902], [6.795, 4.673, 23.493], [4.352, 4.678, 23.536], [3.933, 1.121, 18.299], [4.352, 8.172, 23.538], [4.031, 2.926, 21.722], [0.069, 8.232, 19.824], [5.1, 9.909, 17.834], [-0.129, 2.821, 17.655], [2.586, 4.614, 19.895], [7.933, 9.904, 17.99], [5.501, 2.925, 23.116], [9.274, 9.924, 21.73], [3.868, 4.562, 18.267], [0.788, 7.619, 14.791], [6.624, 2.88, 19.427], [4.354, 1.177, 23.538], [6.747, 6.433, 21.538], [5.499, 9.924, 23.119], [2.922, 6.357, 18.059], [2.61, 1.18, 19.872], [9.202, 1.108, 17.997], [0.25, 6.425, 23.112], [1.142, 3.008, 19.349], [1.225, 9.973, 19.489], [6.842, 4.719, 16.072], [2.913, 8.174, 22.007], [5.495, 6.425, 23.119], [0.553, 7.328, 17.596], [5.167, 2.844, 17.965], [8.16, 8.176, 22.02], [9.654, 5.654, 15.62], [6.745, 9.926, 21.534], [6.679, 6.407, 19.395], [4.03, 6.426, 21.719], [9.608, 4.678, 23.54], [7.331, 2.481, 13.855], [1.549, 8.178, 23.485], [2.562, 9.893, 17.949], [9.276, 6.428, 21.726], [1.323, 6.55, 19.366], [6.512, 9.886, 19.414], [0.09, 1.207, 19.569], [2.916, 4.676, 22.004], [2.71, 1.761, 11.443], [3.989, 1.858, 13.841], [1.502, 2.927, 21.521], [7.716, 2.618, 17.612], [1.549, 4.671, 23.478], [3.937, 8.179, 18.142], [2.918, 1.175, 22.004], [8.164, 4.677, 22.019], [9.609, 1.176, 23.538], [9.278, 2.928, 21.726], [0.254, 9.922, 23.111], [2.688, 8.221, 19.837], [8.166, 1.176, 22.016], [1.549, 1.172, 23.475], [0.014, 9.911, 17.778], [9.218, 8.279, 18.238], [1.5, 6.431, 21.525], [9.607, 8.173, 23.543], [6.751, 2.93, 21.532], [8.065, 9.726, 14.362], [4.348, 10.121, 15.063], [6.286, 6.945, 12.108], [8.795, 7.522, 13.774], [4.047, 1.359, 16.245], [6.176, 2.54, 15.789], [4.278, 4.59, 16.139], [5.394, 1.115, 19.719], [2.396, 3.051, 15.317], [7.89, 9.474, 11.801], [5.395, 9.003, 11.649], [8.158, 6.532, 17.982], [5.364, 6.473, 14.61], [9.106, 4.626, 17.418], [3.296, 8.457, 16.066], [2.591, 2.943, 17.919], [5.934, 4.465, 13.066], [9.246, 0.867, 15.895], [9.228, 3.16, 10.461], [8.677, 6.848, 11.566], [5.443, 6.605, 17.367], [9.774, 10.564, 13.603]]}, "run_times": ["melt and quench of 2 cells with the learned potential PET-MAD, 64 runs (166 atoms): 2,033 to 5,588 s each on 4 vCPUs (AMD EPYC, Intel Xeon).", "r²SCAN relaxation, 128 runs (166 atoms): 487 to 14,001 s each on 16 vCPUs (AMD EPYC, Intel Xeon).", "HSE06 single point, 4 runs (166 atoms): 531 to 1,068 s each on 16 vCPUs (AMD EPYC, Intel Xeon)."]}